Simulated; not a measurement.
{"formula": "MgCdGe2P4", "space_group": "I-4", "property": "large polarons", "method": {"name": "r²SCAN, by Fröhlich's model and Feynman's solution of it, from the band masses, the Born charges and the vibrations at Γ", "program": "dft", "known_error": "In our tests on six simple semiconductors and halides, the electrons' coupling lay within 20% of the value that follows from measurements in five (listed by Devreese, arXiv:cond-mat/0004497) and was half of it in CuCl (whose measured phonon we took from memory), and holes, edges of d or f bands and compounds of Pb, Bi or Po weren't tested."}, "notes": ["Masses are in electron masses, at the polar phonons' energy from each band edge, and α is the Fröhlich coupling. The model leaves out short-range forces, which can trap a carrier whatever its α.", "Here k is in the reciprocal vectors of the cell that is given.", "The remaining notes are on the crystal's structure and ground state.", "The gap in r²SCAN is typically 20 to 30% too narrow, by our tests."], "caution": "Some of these results are doubtful; see the notes after them.", "values": {"electron_frohlich_coupling": null, "electron_polaron_binding_meV": null, "electron_polaron_mass_m_e": null, "hole_frohlich_coupling": 0.228, "hole_polaron_binding_meV": 9.9, "hole_polaron_mass_m_e": 0.45, "mean_longitudinal_polar_phonon_meV": 44}, "structure": {"cell": {"a": 5.759, "c": 10.725}, "sites": [["Mg", "2a", 0, 0, 0], ["Cd", "2c", 0, 0.5, 0.25], ["Ge", "2b", 0, 0, 0.5], ["Ge", "2d", 0, 0.5, 0.75], ["P", "8g", 0.218, 0.253, 0.6233]], "relaxed_in": "r²SCAN", "starting_structure": "a calculated one from the Open Quantum Materials Database"}, "ground_state": {"method": "r²SCAN", "program": "dft", "energy_above_hull_meV_per_atom": 0, "magnetic_order": "none"}, "notes_on_the_results": {"notes": ["ε∞ is 9.50 and ε₀ is 11.8, and 1/ε∞ − 1/ε₀, as a mean over directions, is 0.0203. The longitudinal polar modes that screen most lie between 30 and 50 meV.", "Electrons, at a point near k = (0.15, 0, 1): the conductivity mass is 0.42, and α uses ⟨√m⟩² = 0.41. Summed over the polar modes, α is 0.23, and with a mean phonon of 44 meV the length √(ħ/2mω) is 14.6 Å. The polaron is bound by 10.2 meV, and its mass is 0.43. None of these numbers for the electrons counts as a value, since in r²SCAN another valley at a point near k = (0, 0, 0.1), or a flat stretch of the band, lies within 0.05 eV of their edge, and the model leaves that out.", "Holes, at Γ: the conductivity mass is 0.43, and α uses ⟨√m⟩² = 0.39. Summed over the polar modes, α is 0.23, and with a mean phonon of 44 meV the length √(ħ/2mω) is 15.0 Å. The polaron is bound by 9.9 meV, and its mass is 0.45. By direction and band, the masses run from about 0.15 to 0.52 or more, so one mass stands for them only roughly.", "Each band within 0.12 eV of an edge is calculated out to 0.4 Å⁻¹ from it, and interpolated smoothly between the calculated directions. The conductivity mass is from the carriers' mean squared speed in those bands, by Boltzmann's weights. Their kT is set to two fifths of the phonons' energy, so that a parabolic band's current would be carried at that energy.", "For the coupling and the range of masses, a band is taken as a parabola in each direction, which understates α and the polaron's mass where it flattens further out. Where it doesn't reach the phonons' energy, the parabola is fitted where it comes nearest to that, and is rough. In the coupling, a split-off band counts by its Boltzmann factor at 300 K, or is left out if it's over 0.04 eV away and flat in some direction. A polaron's mass is the conductivity mass times the factor that Feynman's whole solution gives for the ellipsoid that best fits its band."]}, "run_times": {"this_property": ["r²SCAN DFPT Γ-point phonons, permittivity and Born charges with their ground state (8 atoms, 5×5×5 k-mesh, 6×6×6 k-mesh for the field's response in a reduced basis): 2.8 min on 16 vCPUs (AMD EPYC).", "r²SCAN single point with band energies (8 atoms, 4×4×4 k-mesh, bands at 197 k-points): 9 s on 16 vCPUs (AMD EPYC).", "r²SCAN single point with band energies, 5 runs (8 atoms, 4×4×4 k-mesh): from 6 s (bands at 20 k-points) to 68 s (bands at 169 k-points) on 4 vCPUs, summing to 1.9 min.", "Together these used 55 vCPU-minutes."]}}